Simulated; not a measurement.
{"formula": "Ba3SrSi2", "space_group": "Pmc2_1", "property": "elastic stiffness", "method": {"name": "r²SCAN, from the stresses under strains of about 1% with the atoms relaxed, at 0 K", "program": "dft", "known_error": "In our tests of r²SCAN on semiconductors and insulators without moments, the bulk modulus was typically 6% from the measured one (167 crystals), and the shear modulus 4%, mostly too high (57). The strained cells have tetrahedra with Blöchl's correction."}, "notes": ["The constants are the independent ones, in Voigt's notation, with x along a and y in the plane of a and b.", "The first three moduli are a polycrystal's, as Hill's means of Reuss's and Voigt's bounds, and they give the sound speeds and the Debye temperature. The hydrostatic bulk modulus is a single crystal's, in the limit of zero pressure. The minimum conductivity is Cahill's estimate of what vibrations alone would carry in the same solid fully disordered, at high temperature, and isn't the crystal's.", "An elastically stable crystal can still have unstable vibrations."], "caution": "The crystal's structure or ground state is in some doubt; see the notes after the results.", "values": {"bulk_modulus_GPa": 23.8, "shear_modulus_GPa": 12.4, "young_modulus_GPa": 31.6, "poisson_ratio": 0.28, "elastically_stable": true, "elastic_constants_GPa": {"C11": 42.6, "C12": 15.8, "C13": 15.1, "C22": 44.5, "C23": 16.5, "C33": 34.0, "C44": 13.7, "C55": 18.3, "C66": 7.9}, "density_g_per_cm3": 4.1, "hydrostatic_bulk_modulus_GPa": 23.6, "bulk_modulus_bounds_GPa": [23.6, 24.0], "shear_modulus_bounds_GPa": [11.8, 12.9], "universal_anisotropy_index": 0.46, "bulk_over_shear_modulus": 1.93, "young_moduli_along_x_y_z_GPa": [33.9, 34.5, 25.6], "linear_compressibilities_along_x_y_z_per_TPa": [12.9, 11.1, 18.3], "longitudinal_sound_speed_km_per_s": 3.13, "transverse_sound_speed_km_per_s": 1.74, "mean_sound_speed_km_per_s": 1.93, "debye_temperature_K": 172, "minimum_lattice_thermal_conductivity_W_per_m_K": 0.33}, "structure": {"cell": {"a": 5.372, "b": 10.114, "c": 8.278}, "sites": [["Ba", "2a", 0, 0.0798, 0], ["Ba", "2a", 0, 0.3345, 0.3673], ["Ba", "2b", 0.5, 0.1685, 0.6642], ["Sr", "2b", 0.5, 0.4166, 0.0308], ["Si", "2a", 0, 0.3514, 0.7741], ["Si", "2b", 0.5, 0.1528, 0.2586]], "relaxed_in": "r²SCAN", "starting_structure": "a calculated one from the Alexandria database"}, "ground_state": {"method": "r²SCAN", "program": "dft", "energy_above_hull_meV_per_atom": 34, "magnetic_order": "none"}, "notes_on_the_results": {"notes": ["The remaining notes are on the crystal's structure and ground state.", "In r²SCAN, a gap as narrow as this crystal's is often half the real one, or less."]}, "run_times": {"this_property": ["r²SCAN relaxation in a fixed cell for the elastic constants, 7 runs (12 atoms, 728 k-points): from 33 s (1 step) to 1.8 min (4 steps) on 16 vCPUs (AMD EPYC), summing to 9.1 min.", "r²SCAN single point for the elastic constants (12 atoms, 728 k-points): 29 s on 16 vCPUs (AMD EPYC).", "Together these used 2.6 vCPU-hours."]}}